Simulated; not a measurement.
{"step": "cyclo[C(CHO)CHCHCHCH]* + O* → cyclo[C(CO)CHCHCHCH]* + OH*", "face": "Pt(111)", "about": "Part of a network of reactions for the thermal atomic layer deposition of Pt on itself. The slab was cut from the crystal at rev-vdW-DF2's lattice (a = 3.954 Å), and is 6.8 Å thick, with its lowest 50% of atoms held. In rev-vdW-DF2's tests of this slab with Cl, CO and an adatom, a finer k-mesh than the energies' moved an energy of adsorption by up to 0.02 eV (1.5%), a wider cell (where the site was the same) by 0.03 eV (1.7%), and more held layers by 0.04 eV (2.7%), where the percentages are of those energies' mean size.", "method": "Plane-wave PAW DFT in our DFT code. rev-vdW-DF2 made the structures and vibrations, from starts that learned potentials proposed, and r²SCAN+rVV10, optB88-vdW and RPBE are single points on those structures. optB88-vdW is close kin to rev-vdW-DF2, so their agreement shows little, and RPBE has no dispersion, so it binds large fragments too weakly. A star marks what is adsorbed. Each fragment is alone in its cell on a clean face, where a film that grows is crowded and rough. Energies are electronic, with no zero-point energy unless they say so. The slab is Pt76, with its lowest 38 atoms held, in a cell of 1.29 nm² by 22.5 Å, with a dipole correction. Its k-mesh is 2×2 shifted for structures and 3×3 shifted for energies, which are extrapolated from a Gaussian smearing of 0.2 eV. Each energy had a search for lower electronic states. rev-vdW-DF2's also tested for a magnet, and the other methods have spin only where it found one. Wavenumbers are with the slab held still, so by the reduced mass the stretch of a bond to one of its atoms is too low, by up to about half where that atom is much the lighter. Reactants and products are each at their lowest found, and apart, from runs that aren't among those timed here. Atoms count as bonded within 1.22 times the sum of their covalent radii plus 0.1 Å, and hollows of different stacking aren't told apart.", "search": "The learned potential PET-MAD began 18 scans and 40 guesses with the bonds half made, and refined the lowest, which it also tried at 24 other places. Another learned potential climbed from 32 copies of the lowest tops. DFT tried 2 of the lowest paths, and a lower one may exist. Moves between sites and conformers are taken to be faster than the step. One calculator jumped between all these structures, which is the likely cause of any warning on its trajectory's energy.", "known_errors": ["Against 15 barriers of small molecules on Ru, Rh, Ir and NiAl, derived from measurements (three are those of functionals that match molecular beams, one of them RPBE), the mean absolute error was 0.41 eV (46% of the mean size) in rev-vdW-DF2, 0.50 (55%) in r²SCAN+rVV10, 0.35 (39%) in optB88-vdW and 0.16 (18%) in RPBE. On average rev-vdW-DF2 put the 7 from the gas 0.56 eV (77%) too low, the 5 splittings on the surface 0.29 eV (31%) too low and the 3 recombinations 0.28 eV (22%) too high. In rev-vdW-DF2, 29 differences between them of over 0.2 eV (0.87 on average) were 58% off, and 86% had the right sign. So rev-vdW-DF2 missed our pass mark (0.2 eV and 25%, with differences under 50% off and 85% right in sign). RPBE met it. Trends between faces are barely tested. No measured case had a halogen, a precursor or a large ligand, or was on Mo or a silicide.", "A random 162 steps were searched again on PET-MAD alone, about three times as hard and from another seed. In rev-vdW-DF2 its top was over 0.1 eV lower (about 14% of a typical barrier) in 24, and that much higher in 11. Only 10 of the lower ones were converged saddles that lead to the products, and those were at most 0.5 eV lower.", "As a test of the program alone, VASP made r²SCAN+rVV10 single points on the same structures for 1099 steps of smaller fragments without spin. Its barriers differed from our DFT code's by a mean 0.004 eV (0.6% of their mean size), and by at most 0.03."], "outcome": "The top is a saddle that was converged on DFT's forces, with a negative curvature along its mode. DFT relaxations from its two sides gave the structures before and after it. Those could stop at 0.05 eV/Å, so either may be a shelf and no true minimum.", "top_above_the_reactants_eV": {"rev-vdW-DF2": 1.3, "r²SCAN+rVV10": 1.43, "optB88-vdW": 1.33, "RPBE": 1.31, "range": "0.13 eV, 10% of their mean size (0.13 eV without RPBE)"}, "reaction_energy_eV": {"rev-vdW-DF2": -0.43, "r²SCAN+rVV10": -0.33, "optB88-vdW": -0.45, "RPBE": -0.73, "range": "0.40 eV, 82% of their mean size (0.12 eV without RPBE)", "signs": "agree"}, "rates": {"about": "By transition-state theory, at kT/h over the highest in free energy of the top and the two sides, with no tunnelling, diffusion or count of equivalent paths. Where two fragments meet, a constant is per site, and is to be multiplied by both coverages. The adsorbate's atoms vibrate harmonically on a rigid slab, with imaginary modes and those under 50 cm⁻¹ raised to that, which understates the entropy of what is loosely bound.", "°C": [200, 300, 400], "forward": {"rev-vdW-DF2_zero_point_change_to_the_top_eV": -0.15, "rev-vdW-DF2_prefactor_over_the_top_at_300_°C_per_s": "9.2e+12", "log10_rate_constant_per_s": {"rev-vdW-DF2": [0.6, 2.8, 4.4], "r²SCAN+rVV10": [-0.8, 1.6, 3.4], "optB88-vdW": [0.3, 2.5, 4.1], "RPBE": [0.5, 2.7, 4.3], "range": [1.4, 1.2, 1.0], "range_without_RPBE": [1.4, 1.2, 1.0]}}, "backward": {"rev-vdW-DF2_zero_point_change_to_the_top_eV": -0.13, "rev-vdW-DF2_prefactor_over_the_top_at_300_°C_per_s": "1.9e+12", "log10_rate_constant_per_s": {"rev-vdW-DF2": [-4.8, -1.8, 0.3], "r²SCAN+rVV10": [-5.1, -2.1, 0.1], "optB88-vdW": [-5.3, -2.3, -0.1], "RPBE": [-8.1, -4.6, -2.1], "range": [3.3, 2.8, 2.4], "range_without_RPBE": [0.5, 0.5, 0.4]}}}, "in_rev-vdW-DF2": {"apart": {"cyclo[C(CHO)CHCHCHCH]*": "O to 1 Pt; C to 1 Pt (×6)", "O*": "O to 3 Pt", "OH*": "O to 2 Pt", "cyclo[C(CO)CHCHCHCH]*": "C to 1 Pt (×6)"}, "along_the_path": {"before": {"eV_against_the_top_on_the_structures_mesh": -0.76, "parting_C2–H3_Å": 1.1, "forming_H3–O13_Å": 2.89, "bonded": "O to 1 Pt; C to 1 Pt (×6); O to 3 Pt"}, "top": {"eV_against_the_top_on_the_structures_mesh": 0.0, "parting_C2–H3_Å": 1.38, "forming_H3–O13_Å": 1.25, "bonded": "O to 1 Pt; C to 1 Pt (×6); O to 2 Pt"}, "after": {"eV_against_the_top_on_the_structures_mesh": -1.65, "parting_C2–H3_Å": 2.32, "forming_H3–O13_Å": 1.0, "bonded": "C to 1 Pt (×6); O to 2 Pt"}}, "at_the_top": {"bonds_to_the_slab_Å": {"O1–Pt(s)": [2.13], "C2–Pt(s)": [2.15], "C4–Pt(s)": [2.4], "C5–Pt(s)": [2.1], "C7–Pt(s)": [2.15], "C9–Pt(s)": [2.21], "C11–Pt(s)": [2.2], "O13–Pt(s)": [2.05, 2.06]}, "own_bonds_Å": {"O1–C2": 1.3, "C2–H3": 1.38, "C2–C4": 1.45, "C4–C5": 1.49, "C5–C7": 1.5, "C7–C9": 1.48, "C4–C11": 1.46, "C9–C11": 1.43, "H3–O13": 1.25}, "bader_charge_e": -0.72, "bader_charges_e": {"O1": -0.97, "C2": 0.51, "C4": -0.04, "C5": -0.06, "C7": -0.04, "C9": -0.04, "C11": -0.05, "O13": -0.78}, "work_function_eV": {"clean": 5.95, "with_it": 5.18}, "d_band_centre_of_the_bonded_atoms_when_clean_eV": -2.18, "largest_move_of_a_slab_atom_Å": 0.29, "wavenumbers_cm-1": "1441i 130 159 182 253 291 314 322 369 379 405 460 480 510 579 639 720 754 828 842 850 906 909 927 967 1031 1105 1158 1176 1208 1240 1259 1327 1351 1359 3017 3045 3093 3106", "structure_Å": "O1 0.00 0.00 2.04; C2 -0.05 1.30 1.97; H3 -1.35 1.76 1.93; C4 1.19 2.04 2.06; C5 2.53 1.39 2.00; H6 2.67 0.45 2.55; C7 3.57 2.47 2.10; H8 4.42 2.30 2.77; C9 2.82 3.73 2.23; H10 3.26 4.65 2.60; C11 1.40 3.48 2.20; H12 0.63 4.17 2.54; O13 -2.53 1.82 1.54; Pt(s) 0.09 -0.75 0.05; Pt(s) 0.03 2.08 -0.03; Pt(s) 2.50 0.87 -0.04; Pt(s) 4.55 2.65 0.19; Pt(s) 2.07 4.00 0.17; Pt(s) -2.58 0.41 0.04; Pt(s) -2.84 3.24 0.09"}}, "run_times": ["a search for a fragment's poses with the learned potential PET-MAD (88 atoms): 854 s on 16 vCPUs (AMD EPYC).", "a search for a step's saddles with the learned potential PET-MAD (89 atoms): 2,187 s on 16 vCPUs (AMD EPYC).", "rev-vdW-DF2 search for a saddle and its ends in our DFT code, with the learned potential PET-MAD choosing the steps (89 atoms): 878 s on 16 vCPUs (AMD EPYC).", "rev-vdW-DF2 relaxation of a slab in our DFT code (76 atoms): 85 s on 16 vCPUs (Intel Xeon).", "rev-vdW-DF2 single point on a slab in our DFT code, with a search for lower electronic states, 3 runs (76 to 89 atoms): 46 to 502 s each on 16 vCPUs (AMD EPYC, Intel Xeon).", "r²SCAN+rVV10 single point on a slab in our DFT code, with a search for lower electronic states, 2 runs (76 to 89 atoms): 208 to 311 s each on 16 vCPUs (AMD EPYC, Intel Xeon).", "optB88-vdW single point on a slab in our DFT code, with a search for lower electronic states, 2 runs (76 to 89 atoms): 71 to 170 s each on 16 vCPUs (AMD EPYC, Intel Xeon).", "RPBE single point on a slab in our DFT code, with a search for lower electronic states, 2 runs (76 to 89 atoms): 78 to 116 s each on 16 vCPUs (AMD EPYC, Intel Xeon).", "searches for saddles and their ends with a learned potential, and not DFT (89 atoms): 20 s on one shared H100.", "rev-vdW-DF2 force constants of an adsorbate by finite differences in our DFT code, 3 runs (89 atoms): 601 to 1,639 s each on 16 vCPUs (AMD EPYC, Intel Xeon)."]}